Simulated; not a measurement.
{"formula": "K2CuHgF6", "space_group": "I4/m", "property": "refractive index and optical absorption", "method": {"name": "r²SCAN by independent particles, moved to HSE06's gap, without excitons, local fields, phonons or spin–orbit coupling", "program": "dft", "known_error": "We have no test on magnets, and in our tests on 54 other crystals with direct gaps over 1.2 eV, it missed the refractive index measured below the gap by 3% on average."}, "notes": ["The onsets share the error of HSE06's gap. In our tests on 44 magnetic insulators of 3d metals, HSE06 missed the measured gap, mostly an edge of absorption, by 0.7 eV on average, and was usually too wide.", "Coordinates of k are in the reciprocal axes of the conventional cell.", "The remaining notes are on the crystal's structure and ground state.", "r²SCAN can choose the wrong magnetic order, or give one to a crystal that really has none."], "caution": "Some of these results are doubtful; see the notes after them.", "values": {"refractive_index_at_long_wavelengths": 1.58, "electronic_permittivity": 2.51, "refractive_index_at_589_nm": 1.61, "refractive_index_at_589_nm_by_polarisation": {"across c": 1.58, "along c": 1.67}, "birefringence_at_long_wavelengths": 0.067, "birefringence_at_589_nm": 0.086, "abbe_number": 24, "onset_of_direct_absorption_at_1_per_μm_eV": 3.7, "onset_above_band_gap_eV": 0.04, "onset_of_direct_absorption_at_10_per_μm_eV": 3.77, "direct_absorption_at_589_nm_per_μm": 0, "efficiency_of_an_ideal_solar_cell_0.5_μm_thick_by_direct_absorption_percent": 0.6}, "structure": {"cell": {"a": 5.872, "c": 8.921}, "sites": [["K", "4d", 0, 0.5, 0.25], ["Cu", "2a", 0, 0, 0], ["Hg", "2b", 0, 0, 0.5], ["F", "4e", 0, 0, 0.259], ["F", "8h", 0.1565, 0.284, 0]], "relaxed_in": "r²SCAN", "starting_structure": "a calculated one from the Open Quantum Materials Database"}, "ground_state": {"method": "r²SCAN", "program": "dft", "energy_above_hull_meV_per_atom": 14, "magnetic_order": "ferromagnetic", "kind_of_order_is_decided_in_this_method": false}, "notes_on_the_results": {"notes": ["Every transition is moved up by 2.22 eV, which makes the least direct gap 3.70 eV, as in HSE06. The band gap in HSE06 is 3.66 eV, and without a phonon or the flip of a spin nothing is absorbed between the two.", "The transition across r²SCAN's least direct gap, at the zone-boundary point k = (0.5, 0.5, 0.5), is weak: its Kane energy 2|p|²/m is 0.38 eV, as a mean over polarisations (0.00 across c and 1.1 along c). The first transition at that point whose mean Kane energy is 1 eV or more lies 2.83 eV higher. But absorption is strong just above that gap, so the transition across the least direct gap doesn't describe the edge.", "Some polarisation reaches 1 per μm at 3.70 eV, and at 3.80 eV all of them do, a spread of 0.10 eV. By axis, it is first reached at 3.80 eV across c and 3.70 eV along c.", "Up to 11 eV, the mean ε₂, smoothed by 0.1 eV, has 5 peaks, of which the lowest in energy and the most prominent are 1.3 at 3.9 eV, 1.6 at 6.2 eV, 1.3 at 7.5 eV and 1.1 at 8.3 eV.", "The shift exceeds the gap that it corrects, so the strength of the absorption near the edge is uncertain. Where that absorption is strong, the index is uncertain too, even at long wavelengths. In a magnet one shift for all transitions is crude, and those within an ion's own shell, which colour many such crystals, are missing. If p, d or f levels of Hg form a band edge, spin–orbit coupling mixes them, which can brighten a weak or forbidden transition, though not one that parity forbids, and can shrink the spread between polarisations.", "The remaining notes are on the crystal's structure and ground state.", "The magnetic order is undecided, since the lowest states are too close to rank with confidence.", "The gap depends on the order: in r²SCAN and on the same k-points, another state, with opposed spins and no net moment, has a gap that is 0.31 eV wider.", "Without a U, the gap in r²SCAN of a compound with moments on an open d shell can be several times too narrow."]}, "run_times": {"this_property": ["HSE06 single point with band energies (10 atoms, 4×4×4 k-mesh, bands at 1 k-point, spin-polarised): 26 s on 16 vCPUs (Intel Xeon).", "r²SCAN single point with independent-particle optics (10 atoms, 8×8×8 k-mesh, 83 bands, k·p interpolation between the k-points, spin-polarised): 39 s on 16 vCPUs (Intel Xeon).", "r²SCAN single point with independent-particle optics (10 atoms, 8×8×8 k-mesh, 1 k-point for the optics, 14 empty bands, spin-polarised): 12 s on 16 vCPUs (AMD EPYC).", "Together these used 21 vCPU-minutes."]}}